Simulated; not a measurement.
{"formula": "InTaO4", "space_group": "P2/c", "property": "point defect", "of": {"defect": "Cl on O's site", "site": ["O", "4g", 0.2404, 0.1202, 0.5993]}, "method": {"name": "HSE06 supercell at one k-point, with the atoms held where r²SCAN left them after a search in PBEsol, and corrected for its size", "program": "VASP 6.6.1, with our DFT code for the band gap and the permittivities, and pydefect 0.10.1 for the correction", "known_error": "Twenty donors' levels were 0.13 eV from measured ones on average, but the eight deeper than 0.1 eV were 0.3 off and the worst 1.2."}, "notes": ["VASP then ran HSE06 on four of the defect's structures and on the perfect cell, with the atoms held. Those are the states that were stable in r²SCAN or might become so, and the hybrid hasn't tested any other charge. The valence-band top is the perfect cell's highest level, moved by r²SCAN's step from its k-point to the true top, and the gap of 5.3 eV is HSE06's by our DFT code. These values leave out spin–orbit coupling, which hardly changes the ground state's gap.", "Only the nearest neighbours are listed, so longer bonds may be left out.", "In such a compound of Ta, HSE06's gap may be too wide as well as too narrow, and the levels' depths err with it.", "The remaining notes are on the crystal's structure and ground state.", "In a wide-gap oxide of Ti, V, Nb, Ta, Mo or W, the gap in r²SCAN is typically 0 to 15% below the measured edge of absorption, by our tests."], "values": {"host_band_gap_eV": 5.3, "stable_charges": [1, -1], "further_charges_may_be_stable": true, "transition_levels": [{"charges": "+1/-1", "above_valence_band_eV": 4.74, "below_conduction_band_eV": 0.56}]}, "structure": {"cell": {"a": 4.842, "b": 5.799, "c": 5.168, "beta": 91.31}, "sites": [["In", "2e", 0, 0.1771, 0.25], ["Ta", "2f", 0.5, 0.6732, 0.25], ["O", "4g", 0.2404, 0.1202, 0.5993], ["O", "4g", 0.2856, 0.397, 0.0633]], "relaxed_in": "r²SCAN", "starting_structure": "a measured one from the Crystallography Open Database"}, "ground_state": {"method": "r²SCAN", "program": "our DFT code", "energy_above_hull_meV_per_atom": 0, "magnetic_order": "none"}, "notes_on_the_results": {"notes": ["Charges from +1 to −1 were calculated, in a supercell of 96 atoms whose images lie 11.3 Å apart. There, at one mean-value k-point, away from Γ, VASP relaxed ten defect structures with PBEsol, and then, with r²SCAN, the best at each charge that the defect held. A relaxation stops, often at its first step in the second functional, once it is predicted to gain under 4 meV more in the first or 8 meV in the second, and that gain is counted. One that runs out of steps may have up to 50 meV left. The size correction (after Kumagai and Oba) uses a static permittivity of 15 to 21 by axis. Of two sites it is on the one that is lowest at a charge of +1, by 0.09 eV in PBEsol. Its other charges were started only there, and on another site its levels may differ.", "As the Fermi level rises through the gap, the defect's charge goes from +1 to −1. (+1/−1) lies 4.74 eV above the valence-band top and 0.56 eV below the conduction-band bottom. It takes more than one electron at once, but there the charge 0 lies 0.05 eV higher, so near that a negative U isn't shown.", "Counting from the valence-band top, the study from r²SCAN's energies, in the same gap, has (+1/0) at 4.52 eV; (0/−1) unsettled at 4.99 eV. That study's energy at a charge of 0 isn't plain r²SCAN's, whose self-interaction tends to spread a carrier. The trapped electron's energy is taken from its orbital, as calculated in the same structure without that carrier.", "At a charge of +1, it has 1 Ta at 2.39 Å, 2 In at 2.44 to 2.49 Å and 3 O at 2.85 to 2.88 Å, where O had 1 Ta at 1.89 Å, 2 In at 2.15 to 2.23 Å and 3 O at 2.93 to 3.07 Å. At a charge of −1, it has 1 Ta at 2.43 Å, 2 In at 2.44 to 2.48 Å and 5 O at 2.86 to 2.95 Å, where O had 1 Ta at 1.89 Å, 2 In at 2.15 to 2.23 Å and 4 O at 2.82 to 3.01 Å, and lies 0.3 Å off the site.", "With self-interaction taken out, the study in r²SCAN traps an electron 0.78 eV from the conduction-band bottom, at a charge of 0. Methods can differ by half an eV or more on such a carrier, even on one structure."]}, "run_times": {"this_property": ["Our DFT code, r²SCAN single point (12 atoms, 72 k-points): 6 s on 4 vCPUs (AMD EPYC 9R45).", "Our DFT code, HSE06 single point with band energies (12 atoms, 36 k-points, bands at 8 k-points): 49 s on 16 vCPUs (AMD EPYC).", "Our DFT code, r²SCAN single point with band energies (12 atoms, 128 k-points, bands at 4 k-points): 11 s on 4 vCPUs (AMD EPYC).", "Our DFT code, r²SCAN DFPT Γ-point phonons, permittivity and Born charges with their ground state (12 atoms, 72 k-points, further k-points of its own for the field's response): 18 s on 16 vCPUs (AMD EPYC).", "pydefect, finite-size charge corrections, 16 runs: 2 to 3 s each on 4 vCPUs (AMD EPYC), summing to 41 s.", "Its runs, timed or not, include those on the perfect crystal, and the semilocal search for the defect's structures."]}}